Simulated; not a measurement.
{"formula": "K2Sn2O3", "space_group": "I2_13", "property": "electronic permittivity and Born charges", "method": {"name": "HSE06 perturbation theory, with the ions held, on the structure from r²SCAN", "program": "dft", "known_error": "In our tests of HSE06 on 19 crystals without moments, the electronic permittivity was typically 2% from the measured one, and at worst 35% too low."}, "notes": ["The indices and the reflectance, at normal incidence, hold well below the gap and above the vibrations, and the polarisability is by Clausius and Mossotti's relation.", "Tensors have x along a and y in the plane of a and b, and a Born tensor is that of the atom at its site's listed position, with a row for each direction of the field.", "The structure's stability wasn't tested in HSE06.", "The values leave out spin–orbit coupling.", "The remaining notes are on the crystal's structure and ground state.", "The gap in r²SCAN is typically 20 to 30% too narrow, by our tests."], "structure": {"cell": {"a": 8.362}, "sites": [["K", "8a", 0.0093, 0.0093, 0.0093], ["Sn", "8a", 0.2449, 0.2449, 0.2449], ["O", "12b", 0.2668, 0, 0.25]], "relaxed_in": "r²SCAN", "starting_structure": "a calculated one from the Materials Project"}, "values": {"electronic_permittivity": 4.39, "refractive_index": 2.1, "principal_refractive_indices": [2.096, 2.096, 2.096], "birefringence": 0.0, "reflectance_below_the_gap": 0.125, "electronic_polarisability_Å3_per_formula_unit": 18.5, "electronic_permittivity_tensor": [[4.39, 0, 0], [0, 4.39, 0], [0, 0, 4.39]], "born_charges_e": [{"site": "K", "mean": 1.2, "tensor": [[1.2, -0.02, -0.05], [-0.05, 1.2, -0.02], [-0.02, -0.05, 1.2]]}, {"site": "Sn", "mean": 2.35, "tensor": [[2.35, 0.03, -0.18], [-0.18, 2.35, 0.03], [0.03, -0.18, 2.35]]}, {"site": "O", "mean": -2.37, "tensor": [[-1.2, 0, 0], [0, -4.83, -0.27], [0, 0.76, -1.06]]}]}, "ground_state": {"method": "r²SCAN", "program": "dft", "energy_above_hull_meV_per_atom": 0, "magnetic_order": "none"}, "notes_on_the_results": {"notes": ["The DFT code puts the error of ε∞ from its k-points at 0.056, or 1.3% of its mean, which is within the 5% that we allow."]}, "run_times": {"this_property": ["HSE06 single point (14 atoms, 3×3×3 k-mesh): 15 s on 16 vCPUs (Intel Xeon).", "HSE06 DFPT permittivity and Born charges with their ground state (14 atoms, 3×3×3 k-mesh, 8×8×8 k-mesh for the field's response in a reduced basis, 2×2×2 k-mesh for the exact exchange in that response): 15 min on 32 vCPUs (Intel Xeon).", "Together these used 8.0 vCPU-hours."]}}